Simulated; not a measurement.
{"formula": "Zn2HfO4", "space_group": "C2/m", "property": "Seebeck coefficient against doping and temperature", "of": {"carriers": "holes"}, "method": {"name": "Boltzmann equation at a constant relaxation time, on HSE06's bands with spin–orbit coupling, as our own script fitted them to its levels and r²SCAN's", "program": "The DFT code and BoltzTraP2 26.3.1", "known_error": "In our only tests with gaps over 1 eV in r²SCAN, on three oxides and TiCoSb, whose gaps reach 2.2 eV, it fell short of all 14 measured coefficients, typically by a third."}, "notes": ["BoltzTraP2 interpolated the bands from 275 k-points that symmetry leaves distinct, and misses further points near the edges by about 1 meV.", "Each mass is that of one parabolic band with as many holes and the same conductivity or Seebeck coefficient.", "The values without an axis are for grains of all orientations side by side. In so low a symmetry the axes are the conductivity's principal ones, which are found anew at each doping and temperature.", "While one sign of carrier conducts, the coefficient depends on how the relaxation time changes with energy, and not on its length. The second set of values has scattering in proportion to the density of states, which in doped crystals missed measurements by more, nearly always falling short, and sometimes had the wrong sign.", "Doping only moves the Fermi level in the static crystal's bands, which is crude at 10²¹ per cm³. Phonon drag and polarons are left out, and whether the crystal can be so doped or so heated isn't calculated.", "The remaining notes are on the crystal's structure and ground state.", "The gap in r²SCAN is typically 20 to 30% too narrow, by our tests."], "caution": "Some of these results are doubtful; see the notes after them.", "structure": {"cell": {"a": 11.036, "b": 3.248, "c": 5.208, "beta": 107.43}, "sites": [["Zn", "4i", 0.3345, 0, 0.4068], ["Hf", "2a", 0, 0, 0], ["O", "4i", 0.1448, 0, 0.3671], ["O", "4i", 0.4151, 0, 0.1344]], "relaxed_in": "r²SCAN", "starting_structure": "a calculated one from the Alexandria database"}, "values": {"net_doping_per_cm3": [1e+18, 1e+19, 1e+20, 1e+21], "seebeck_coefficient_microvolt_per_K": {"300 K": [577, 382, 213, 110], "600 K": [745, 547, 356, 193], "900 K": [826, 628, 431, 246]}, "seebeck_coefficient_with_scattering_by_density_of_states_microvolt_per_K": {"300 K": [472, 277, 110, 39], "600 K": [607, 410, 222, 85], "900 K": [696, 498, 303, 137]}, "seebeck_coefficient_by_axis_microvolt_per_K": {"best conducting": {"300 K": [569, 375, 216, 113], "600 K": [753, 555, 364, 200], "900 K": [833, 635, 438, 252]}, "second": {"300 K": [585, 389, 213, 101], "600 K": [734, 536, 343, 181], "900 K": [814, 616, 419, 236]}, "third": {"300 K": [581, 385, 210, 116], "600 K": [746, 548, 358, 196], "900 K": [828, 630, 434, 249]}}, "conductivity_over_relaxation_time_1e18_per_ohm_m_s": {"300 K": [0.016, 0.16, 1.5, 14], "600 K": [0.014, 0.14, 1.4, 13], "900 K": [0.012, 0.12, 1.2, 12]}, "conductivity_over_relaxation_time_by_axis_1e18_per_ohm_m_s": {"best conducting": {"300 K": [0.02, 0.2, 1.8, 17], "600 K": [0.017, 0.17, 1.7, 17], "900 K": [0.016, 0.16, 1.6, 15]}, "second": {"300 K": [0.016, 0.16, 1.6, 13], "600 K": [0.014, 0.14, 1.4, 12], "900 K": [0.012, 0.12, 1.1, 11]}, "third": {"300 K": [0.012, 0.12, 1.1, 10], "600 K": [0.011, 0.11, 1.0, 9.9], "900 K": [0.0094, 0.094, 0.94, 9.1]}}, "fermi_level_below_the_valence_band_top_eV": {"300 K": [-0.1, -0.04, 0.03, 0.14], "600 K": [-0.28, -0.16, -0.04, 0.11], "900 K": [-0.5, -0.32, -0.14, 0.05]}, "conductivity_mass_in_electron_masses": {"300 K": [1.7, 1.8, 1.9, 2.1], "600 K": [2.0, 2.0, 2.1, 2.2], "900 K": [2.3, 2.3, 2.3, 2.4]}, "seebeck_mass_in_electron_masses": {"300 K": [1.9, 2.0, 2.3, 4.0], "600 K": [3.5, 3.5, 3.7, 4.5], "900 K": [4.4, 4.4, 4.4, 4.7]}, "highest_power_factor_over_relaxation_time_1e10_W_per_m_K2_s": {"300 K": 16, "600 K": 48, "900 K": 71}, "doping_at_that_power_factor_per_cm3": {"300 K": 1e+21, "600 K": 1e+21, "900 K": 1e+21}, "seebeck_coefficient_at_that_power_factor_microvolt_per_K": {"300 K": 110, "600 K": 193, "900 K": 246}, "gap_of_these_bands_eV": 4.55}, "ground_state": {"method": "r²SCAN", "program": "dft", "energy_above_hull_meV_per_atom": 68, "magnetic_order": "none"}, "notes_on_the_results": {"notes": ["The bands are r²SCAN's, corrected by a fit to HSE06's own levels at 61 k-points. Near the edges the fit misses a point that is left out of it by about 4 meV, on average.", "The bands have a gap of 4.55 eV, against a gap of 3.32 eV in r²SCAN with spin–orbit coupling.", "Within 0.3 eV of their top, the valence bands have maxima at Γ (one valley), at Γ (one valley, 0.10 eV lower) and at Γ (one valley, 0.13 eV lower).", "The highest power factor is sought among the dopings of 10¹⁷ to 10²¹ per cm³ that give the coefficient the carriers' own sign, and leave the Fermi level within 0.5 eV of the gap. At 300, 600 and 900 K it is still rising at one of those limits."]}, "run_times": {"this_property": ["r²SCAN+SOC single point with band energies, 5 runs (7 atoms, 120 k-points): from 7 s (bands at 35 k-points) to 13 s (bands at 91 k-points) on 16 vCPUs (AMD EPYC), summing to 47 s.", "Gaussian-process model of a hybrid's correction to the bands, 3 runs: 1 to 2 s each on 4 vCPUs (AMD EPYC), summing to 4 s.", "HSE06+SOC single point with band energies, 2 runs (7 atoms, 72 k-points, light settings): 41 s (bands at 16 k-points) and 43 s (bands at 20 k-points) on 16 vCPUs (AMD EPYC).", "BoltzTraP2, band interpolation and Boltzmann transport (7 atoms, 6 bands, 275 irreducible k-points): 10 s on 4 vCPUs (AMD EPYC).", "BoltzTraP2, band interpolation and search for valleys (7 atoms, 6 bands, 275 irreducible k-points): 6 s on 4 vCPUs (AMD EPYC).", "Together these used 36 vCPU-minutes."]}}